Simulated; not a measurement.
{"formula": "RuP", "space_group": "Pnma", "property": "Bader charges", "method": {"name": "r²SCAN, with Bader's analysis of the density", "program": "our DFT code", "known_error": "In our tests on over 100 crystals, our DFT code's and VASP's mean charges of an element differed by 0.01 e in the median, and by about 0.3 e at most, in perchlorates, where our DFT code's match a calculation with all the electrons."}, "notes": ["A Bader charge is not an oxidation state: in a salt it's usually smaller, and in an alloy it also counts how the atoms share the space.", "Our own script averages the atoms' charges, and gives any maximum of the density on a bond between two like atoms of a non-metal or metalloid to those atoms.", "Electrons between the atoms, as in an electride, count as an atom's unless the density has a maximum there."], "caution": "The crystal's structure or ground state is in some doubt; see the notes after the results.", "values": {"mean_charges_e": {"Ru": 0.15, "P": -0.15}, "mean_basin_volumes_Å3": {"Ru": 13.8, "P": 13.2}}, "structure": {"cell": {"a": 5.527, "b": 3.183, "c": 6.129}, "sites": [["Ru", "4c", 0.0122, 0.25, 0.2068], ["P", "4c", 0.3102, 0.25, 0.9341]], "relaxed_in": "r²SCAN", "starting_structure": "a calculated one from the Materials Project"}, "ground_state": {"method": "r²SCAN", "program": "our DFT code", "energy_above_hull_meV_per_atom": 0, "magnetic_order": "antiferromagnetic"}, "notes_on_the_results": {"notes": ["The remaining notes are on the crystal's structure and ground state.", "DFT often gives a metal weak moments that the real one lacks, so this one's may not be real."]}, "run_times": {"this_property": ["Our DFT code, r²SCAN single point with Bader charges (8 atoms, 792 k-points, spin-polarised): 33 s on 16 vCPUs (AMD EPYC)."]}}